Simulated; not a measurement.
{"material": "amorphous Ge₃₅Sb₁₄Se₅₁", "nominal_atomic_percent": {"Ge": 35.0, "Sb": 14.0, "Se": 51.0}, "how_its_cells_were_made": "A learned potential (a NEP) cooled 6 melts of about 100 atoms (starting temperature 1200 K) at 0.7 K/ps, under 0.3 GPa, and another, PET-MAD, annealed them. VASP, in r²SCAN+rVV10 without spin, then relaxed each glass's atoms and volume at 0 K. The melts were cooled under a load, which was chosen to bring six trial glasses near their measured densities. So fast a quench leaves more disorder than a real glass has, and the composition may really crystallise or unmix.", "cells": 6, "density": {"method": "The volume that VASP's r²SCAN+rVV10 gave after the learned potential's quench.", "known_error": "It was about 4% under the measured density in 32 chalcogenide glasses and films.", "g_per_cm3": 4.87}, "thermal_conductivity": {"method": "Calculated by the harmonic theory of Allen and Feldman, in r²SCAN+rVV10 without spin, by our plane-wave PAW DFT code. That relaxed each cell's atoms again at its volume, to 0.003 eV/Å, and found its force constants by perturbation theory, at 300 eV and Γ. They were interpolated to 4×4×4 wavevectors, with the long-ranged forces of the Born charges. Those forces are left out in cells 2 and 6, and the levels there are smeared by 0.05 eV. A mode's diffusivity sums its couplings to the others by the heat flux, and we gave that sum's delta function a Gaussian's standard deviation of 0.38 to 0.4 meV, which is four spacings of the lower half of the modes. The modes have Bose–Einstein statistics, and the structure is frozen at every temperature. Anharmonicity, the long free paths of sound waves, any electrons' heat and a film's interfaces are left out.", "known_error": "It usually reads low, and it failed its check on changes. For about 35 chalcogenide glasses and films at room temperature, it gave a median of about 0.75 of the measured value, and 0.6 to 1.15 for eight in ten. Most bulk selenides read about 0.7, as did Ge₂Sb₂Te₅, the best-measured film, while one laboratory's films and two Te-rich glasses mostly read high. It followed the changes among bulk Ge–Ga–Se glasses, but among like tellurides it did worse than assuming none. Other temperatures are unchecked, and many such glasses soften or crystallise below 600 K.", "numerical_tests": "In tests on about ten chalcogenide cells, another k-point moved the value at 300 K by up to 4%, and the recommended 500 eV by about 1% at most. Leaving out the Born charges' forces lowered it by 2 to 6%. VASP's force constants, with our own sum, gave 7% more in one cell. Twice the atoms moved GeSe₂'s by −1 ± 3%.", "cautions": ["Some of these results are doubtful; see the notes after them."], "at_300_k_w_per_m_k": 0.175, "its_standard_error_over_the_cells": 0.004, "by_cell_at_300_k_w_per_m_k": {"1": 0.17, "2": 0.165, "3": 0.186, "4": 0.165, "5": 0.175, "6": 0.188}, "thermal_diffusivity_at_300_k_mm2_per_s": 0.125, "by_temperature_w_per_m_k": {"100 K": 0.157, "150 K": 0.167, "200 K": 0.172, "250 K": 0.174, "300 K": 0.175, "400 K": 0.176, "500 K": 0.177, "600 K": 0.177}, "notes_on_the_results": {"cautions": ["In cell 1, some interpolated modes away from Γ are imaginary, and are left out.", "Cell 2: Its response to a field was very uneven, or off by over 10% by the program's estimate, so it was run again without the field."]}}, "minimum_thermal_conductivity": {"method": "Cahill and Pohl's formula, for comparison, with the speeds of sound from Voigt's averages of VASP's r²SCAN+rVV10 elastic constants. For those a learned potential proposed how the ions follow a strain.", "known_error": "It reads high. For about 35 chalcogenides, the value at 300 K was a median 1.3 times the measured one, and 1.1 to 2.1 for eight in ten. Such cells' Young's moduli average about 14% under the measured ones, so the speeds are probably a little low.", "longitudinal_and_transverse_speeds_km_per_s": [2.6, 1.42], "at_300_k_w_per_m_k": 0.32, "at_high_temperature_w_per_m_k": 0.33}, "thermodynamics": {"method": "Our harmonic sums over the same r²SCAN+rVV10 modes of our DFT code, at constant volume.", "known_error": "They weren't checked against measurements. They leave out anharmonicity, expansion, the glass transition and the configurational entropy.", "heat_capacity_j_per_g_k": {"100 K": 0.216, "150 K": 0.255, "200 K": 0.273, "250 K": 0.282, "300 K": 0.288, "400 K": 0.294, "500 K": 0.296, "600 K": 0.298}, "vibrational_entropy_at_300_k_j_per_k_and_mole_of_atoms": 41.4, "zero_point_energy_mev_per_atom": 25.3}, "vibrations": {"method": "Our sums over the same harmonic r²SCAN+rVV10 modes and Allen–Feldman diffusivities of our DFT code, with the cells pooled. A participation ratio is 1 where all atoms share a mode's energy equally.", "known_error": "They weren't checked against measurements. In four cells of various glasses, VASP's wavenumbers agreed within about 5 cm⁻¹ (root mean square). So small a cell describes the lowest band poorly, and overstates a localised mode's participation ratio.", "columns": ["per cent of the modes", "their mean diffusivity in mm²/s", "per cent of the conductivity at 300 K", "their mean participation ratio at Γ", "per cent of the infrared intensity at Γ, by the Born charges of cells 1, 3, 4 and 5"], "by_wavenumber_per_cm": {"0 to 20": [1.7, 0.596, 8.7, 0.34, 0.4], "20 to 40": [7.5, 0.318, 20.2, 0.45, 1.6], "40 to 60": [10.5, 0.232, 20.3, 0.48, 3.2], "60 to 80": [11.7, 0.185, 18.0, 0.47, 4.7], "80 to 100": [10.9, 0.137, 12.3, 0.46, 6.4], "100 to 120": [8.3, 0.091, 6.2, 0.37, 5.9], "120 to 140": [5.3, 0.061, 2.6, 0.25, 7.0], "140 to 160": [5.4, 0.049, 2.1, 0.19, 10.0], "160 to 180": [6.0, 0.044, 2.1, 0.19, 9.7], "180 to 200": [7.4, 0.048, 2.8, 0.22, 13.2], "200 to 220": [7.0, 0.039, 2.1, 0.18, 10.2], "220 to 240": [5.3, 0.023, 1.0, 0.14, 6.4], "240 to 260": [4.5, 0.023, 0.8, 0.11, 8.6], "260 to 280": [4.6, 0.018, 0.6, 0.09, 6.3], "280 to 300": [2.7, 0.008, 0.2, 0.06, 4.5], "300 to 320": [1.0, 0.003, 0.0, 0.03, 2.0]}}, "dielectric_response": {"method": "Perturbation theory in r²SCAN+rVV10 by our DFT code, on one shifted k-point, with the ions' part from the harmonic modes at Γ. One soft mode can dominate that part in a cell, so these are medians over cells 1, 3, 4 and 5.", "known_error": "These weren't checked against measurements, and defect levels in a quenched cell's gap can inflate them. In 99 chalcogenide cells the electronic constant was a median 6% above that of a method in VASP, and the static one 9%. In cells 1, 3, 4 and 5, the program warned that the k-points may be too few for this response.", "electronic_dielectric_constant": 11.7, "static_dielectric_constant": 21.6, "mean_born_charges_e": {"Ge": 2.1, "Sb": 1.95, "Se": -1.92}}, "run_times": ["r²SCAN+rVV10 relaxation, perturbation theory with a field and Allen–Feldman sums in our DFT code, 5 runs (100 atoms): 903 to 1,140 s each on 16 vCPUs (AMD EPYC).", "r²SCAN+rVV10 relaxation, perturbation theory and Allen–Feldman sums in our DFT code, 2 runs (100 atoms): 876 to 892 s each on 16 vCPUs (AMD EPYC)."]}